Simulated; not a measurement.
{"defect": "a vacancy of O", "passivant": "H", "place": "2.7 Å into the amorphous HfO₂ from interface 1, the upper (001) face of Si under HfO₂", "stack": "HfO₂ on Si(001)", "series": ["the passivants of one O vacancy (at O226, a vacancy of O) in a stack of HfO₂ on Si(001), by the passivant", "H at the O vacancy of amorphous HfO₂ in a stack of HfO₂ on Si(001), by its depth at interface 1, the upper (001) face of Si under HfO₂"], "model": "The clean cell has 237 atoms and is 10.9 × 10.9 Å in the plane. It repeats 17 Å of Si and 14 Å of amorphous HfO₂, with no vacuum. The cell is a periodic stack of 17 Å of Si(001), at its own r²SCAN lattice in the plane, and 14 Å of amorphous HfO₂, of about 10.0 g/cm³. The channel's two faces have 24 Si–O and 4 Si–H bonds, and 2 Si–Si between their own atoms. The film has just enough oxygen to close every shell. The learned potentials NEP89 and PET-MAD melted the film and cooled it over about 160 ps, with restraints that kept the faces' chosen bonds, the layers and a small dipole, and kept it from crystallising. It was chosen from several such quenches for a clean gap and a weak field in the channel, in r²SCAN. r²SCAN made and undid 24 defects in it, to let it settle, and relaxed its atoms and its period. A real interface has many local structures, and this is only one model.", "method": "Plane-wave PAW DFT in our DFT code, with waves that fade out about a cutoff of 510 eV and end at 561, the one k-point (¼, ¼, ¼) and 0.01 eV of Gaussian smearing. The meta-GGA r²SCAN and the screened hybrid HSE06 each relaxed all the atoms, at a fixed lattice. The learned potential PET-MAD, which knows no charge, relaxed 36 starts of the bare defect and 46 with the passivant, and proposed their forms. Rough neutral single points, and then the relaxed states' orbitals, suggested which charges could be stable with the Fermi level between about -1.6 and 2.7 eV on HSE06's scale below. No charge past ±4 was tried, nor past ±2 in a cell that differs from the clean one only by an O atom or an added H. r²SCAN relaxed the likeliest forms, and any that were built by rule, with the charge +2, +1 or 0 when bare and +3, +1 or 0 with the passivant. In each charge that the bare defect or the passivated one held, it also relaxed any new form among the lowest two that another learned potential found from those forms and 32 or more distortions. For the bare and the passivated defect that search had two rounds, whose starts and forms are counted together, repeats included. The second had more and other distortions, and handed up to twice as many forms to r²SCAN. In the end each charge's Gaussian was moved across the layers from the defect's centre, by its fitted dipole over that charge and by 4 Å at most. The dipole was fitted again there, and that correction is the one used unless it gave a lower energy. The forms were then ranked again. HSE06 relaxed the lowest of them, and further starts. Each charge's lowest state was then solved again with a free spin and a search for lower electronic states. A charge counts only if it stays at the defect, and its periodic images are removed by this study's own solution of Komsa and Pasquarello's model for layered dielectrics. The single points are only of the charges that HSE06 holds. So small a cell can't show a shallow level. A layer's band edges are calculated apart, in the same functional on a k-mesh, and lined up by the potential at its inner atoms. They are the bulk material's, and lack a thin layer's confinement, though a monolayer's are those of the lone sheet. A crystal's have r²SCAN's shift from spin–orbit coupling, which nothing else has, and a glass's lie in the tails of its bands. No energy has vibrations or temperature.", "known_errors": "Against 10 measured activation energies of H₂'s reaction with dangling bonds and of the H's loss, with zero-point terms, HSE06 was 0.35 eV off on average (16% of their size). That missed our marks, but beat predicting no change between like cases. The others' mean misses were: HISS 0.36 eV (17%), r²SCAN 0.39 eV (18%). At the Si and Ge of a channel, its barriers counted from H₂ in the gas were on average 0.33 eV too low (21%), and its energies to free an H atom 0.48 eV too high (18%). Some of the measured barriers count from H₂ dissolved in the oxide, which could move that first error by 0.1 eV (6%) either way. Those are all in Si, SiGe, SiC or SiO₂, and no other material's, passivant's or step's energy was checked. r²SCAN's anharmonic X–H stretches were on average 2.6% from 12 measured ones, some of them on free surfaces. That failed our check, as it did no better between like cases than predicting no change. Against 10 measured levels of dangling bonds at Si and SiC under SiO₂, HSE06 was 0.58 eV off on average (28% of the gap). That failed our check, as it did no better between like cases than predicting no change. On Si its +1/0 levels were on average 0.31 eV too low (28%), and its 0/−1 levels 0.13 eV too high (12%). On SiC those of a C adatom over a second-layer C, which may not be the measured centre, were 2.01 eV too high (62%). Against 46 measured levels of main-group defects in bulk crystals, placed in the middle of such stacks' channels, HSE06 gave a value for 43, and was 0.13 eV off on average (7% of the gap). That missed our marks, but beat predicting no change between like cases. Against 24 measured levels of transition metals placed likewise, HSE06 was 0.18 eV off on average (13% of the gap). That passed our check. Against 9 measured levels in insulators, which are less surely assigned, HSE06 gave a value for 7, and was 0.54 eV off on average (8% of the insulator's calculated gap), mostly too low. That missed our marks, but beat predicting no change between like cases. Against 36 measured valence offsets at insulators, HSE06 was 0.73 eV off on average (36% of their size), mostly too low. That missed our marks, but beat predicting no change between like cases. HSE06's isotropic hyperfine couplings were a median of 22% from 9 measured ones. That missed our marks, but beat predicting no change between like cases. This stack's HSE06 barrier for holes from Si into amorphous HfO₂, as a mean over its interfaces, is 0.20 eV (8%) under the median of 6 laboratories' measurements, which span 0.6 eV. This stack's HSE06 barrier for electrons from the valence edge of Si into amorphous HfO₂, as a mean over its interfaces, is 0.07 eV (2%) under one laboratory's measurement. A 4×4 k-mesh moved r²SCAN's formation energies of seven defects by up to 0.03 eV (about 1%) in a stack on Si that is 12 Å wide, and a Si vacancy's by 0.18 eV (about 5%) in one of 11 Å. The search for forms had one round unless the method says two, and it can miss a lower one, above all in a glass. After one round, a harder search put some charge over 0.1 eV lower in r²SCAN in 18 of 70 random defects, by 0.55 eV on average (19% of those formation energies) and up to 1.3. After two, a third round did so in 8 of 50 others, by 0.47 eV on average (23% of those formation energies) and up to 1.0. A state with fewer than two unpaired electrons had our DFT code's light search for lower electronic states, and its standard one lowered none of 180 such states. In 139 defects, VASP's r²SCAN levels on the same structures differed by 0.02 eV on average (0.8% of the first layer's HSE06 gap). In 73 cases drawn at random, a wider search from another seed found a passivated form over 0.1 eV lower in r²SCAN for 21, by up to 3.44 eV (74% of its binding energy). In 69 cases, VASP's r²SCAN binding energy on the same structures differed by 0.03 eV on average (0.5%).", "notes": ["In HSE06's charge +3 the passivant has left the vacancy's neighbours, and bonds only to O177. The stack's own O177 lies within 1.2 Å of the vacant site, so that charge's energies and levels aren't those of an open vacancy.", "The lone interstitial: In HSE06's charge +1 it brings the new bonds O131–Hf215 and O233–H238.", "Bare: In r²SCAN charge +2 lies 1.36 eV lower, by its relaxation alone, once the defect has moved to a site nearby, which isn't counted here.", "Bare: No vacancy was annealed. An ionic glass can close up around an ionised one, so charge +2 may reach lower forms, which would raise its levels. In two bulk cells of amorphous IGZO, anneals gained 0.5 to 0.9 eV, though much of that may have been the glass's own ageing.", "Bare: The defect may have further levels in its own layer's wider gap, since a charge whose orbital lies in the bands of Si can't be kept on it here.", "Bare: At a level outside the gap of Si, one of the two charges would in time give its carrier to those bands. It stays at the defect here, since this thin cell's gap is wider or its own atoms hold it.", "With the passivant: In r²SCAN charge +1 lies 0.33 eV lower, by its relaxation alone, once the defect has moved to a site nearby, which isn't counted here.", "With the passivant: In HSE06 these atoms have left their sites in the clean stack, by up to 1.5 Å: in charge +3, O177. The energies and levels of such a charge include that rearrangement.", "With the passivant: The defect may have further levels in its own layer's wider gap, since a charge whose orbital lies in the bands of Si can't be kept on it here.", "With the passivant: In charge +3 it lies 1.5 Å into the amorphous HfO₂ from interface 1, the upper (001) face of Si under HfO₂.", "Bare: In HSE06's charge +2 the atoms that have moved or rebonded reach nearly or right across the cell, so that form may need its own periodic images. "], "conventions": "Edges, levels and orbitals count from each functional's own valence edge of Si, where that layer comes nearest to the bare defect, though a lone interstitial inside that layer counts from the edge at its own place. A built-in field makes that edge vary with depth, which moves any energy that changes the charge. A binding energy is what it takes to remove the passivant, and a reaction energy is negative where passivation gives energy off. An energy at an edge or at mid-gap has the Fermi level there in Si, and each defect in its lowest held charge. Atoms keep their numbers in the clean stack, added ones follow those, and z runs across the layers. Each near atom is at its periodic image nearest the defect, so a bond may cross the cell's edge. An IAO charge is an atom's charge in our DFT code's intrinsic atomic orbitals.", "band_edges_eV": {"HSE06": {"Si": {"valence": 0.0, "conduction": 1.13}, "amorphous HfO₂": {"valence": -2.26, "conduction": 3.29}}, "HISS": {"Si": {"valence": 0.0, "conduction": 1.41}, "amorphous HfO₂": {"valence": -2.59, "conduction": 3.77}}, "TASK": {"Si": {"valence": 0.0, "conduction": 1.0}, "amorphous HfO₂": {"valence": -1.99, "conduction": 3.33}}, "r²SCAN": {"Si": {"valence": 0.0, "conduction": 0.76}, "amorphous HfO₂": {"valence": -1.75, "conduction": 2.69}}, "G₀W₀ from HSE06, in the bulk crystal, on HSE06's scale, with no like correction to the defect's levels": {"known_error": "G₀W₀'s edges aren't shown to be better than the hybrids'. It has no vertex terms or vibrations, its gap of Si is 1.41 eV, or 26% over the 1.12 measured at room temperature, and a start from r²SCAN made seven crystals' gaps 6 to 15% narrower.", "Si": {"valence": -0.55, "conduction": 0.86}}}, "binding_energy_eV": {"against a free H atom": {"with both in charge +1": {"HSE06": 3.61, "HISS": 3.68, "r²SCAN": 3.71}, "at the valence edge": {"HSE06": 2.7, "HISS": 2.92, "r²SCAN": 2.48}, "at mid-gap": {"HSE06": 2.64, "HISS": 2.65, "r²SCAN": 2.86}, "at the conduction edge": {"HSE06": 3.21, "HISS": 3.35, "r²SCAN": 3.24}}, "against interstitial H, as found at one place 6.9 Å into the amorphous HfO₂": {"at the valence edge, where HSE06 gives that the charge +1": {"HSE06": -0.3}, "at mid-gap, where HSE06 gives that the charge +1": {"HSE06": 0.2}}}, "effect on the gap of Si": {"bare, it has the charge +2 across the gap, as a fixed charge or an ionised donor; with the passivant, it has a deep level in the gap, but in charge +3 the passivant has left the vacancy": ["HSE06", "HISS"], "bare, it has the charge +2 across the gap, as a fixed charge or an ionised donor; with the passivant, it has the charge +1 across the gap, as a fixed charge or an ionised donor": ["TASK", "r²SCAN"]}, "lowest_held_charges_as_the_Fermi_level_rises_through_that_gap": {"bare": {"HSE06": ["+2"], "HISS": ["+2"], "TASK": ["+2"], "r²SCAN": ["+2"]}, "passivated": {"HSE06": ["+3", "+1"], "HISS": ["+3", "+1"], "TASK": ["+1"]}}, "charge_transition_levels_eV": {"bare": {"+2/0": {"HSE06": 1.39, "HISS": 1.62, "TASK": 1.36, "r²SCAN": 1.13}, "+1/0, which are never the lowest together in HSE06": {"HSE06": 1.26, "HISS": 1.52, "TASK": 1.25, "r²SCAN": 1.03}}}, "agreement_of_the_functionals": {"spread_of_the_binding_energy_at_mid-gap": "0.22 eV, or 8% of HSE06's binding energy", "all_give_the_reaction_with_the_elements_one_sign": true}, "bare_at_mid-gap_in_HSE06": [{"charge": "+2", "net_spin_moment_mu_B": 0, "atoms": [{"atom": "Hf224", "bonds_angstrom": {"O164": 1.988, "O150": 2.048, "O132": 2.048, "O192": 2.073, "O210": 2.152, "O112": 2.521}, "iao_charge": 1.55}, {"atom": "Hf166", "bonds_angstrom": {"O177": 1.974, "O139": 2.098, "O219": 2.122, "O132": 2.139, "O178": 2.231, "O229": 2.242, "O173": 2.272}, "iao_charge": 1.55, "iao_charge_in_the_clean_stack": 1.59}, {"atom": "Hf138", "bonds_angstrom": {"O177": 1.965, "O144": 2.059, "O214": 2.126, "O200": 2.143, "O189": 2.163, "O109": 2.376, "O105": 2.654}, "iao_charge": 1.57, "iao_charge_in_the_clean_stack": 1.54}, {"atom": "O114", "bonds_angstrom": {"Si103": 1.632, "Hf163": 2.078}, "bond_angles_degrees": [164.1], "iao_charge": -0.86, "iao_charge_in_the_clean_stack": -0.88}, {"atom": "Hf154", "bonds_angstrom": {"O115": 1.961, "O173": 2.017, "O191": 2.038, "O192": 2.109, "O112": 2.171, "O132": 2.272}, "iao_charge": 1.55, "iao_charge_in_the_clean_stack": 1.58}, {"atom": "O128", "bonds_angstrom": {"Hf220": 1.94, "Hf136": 1.955}, "bond_angles_degrees": [134.7], "iao_charge": -0.72, "iao_charge_in_the_clean_stack": -0.74}, {"atom": "Hf215", "bonds_angstrom": {"O233": 1.974, "O221": 2.0, "O151": 2.02, "O161": 2.073, "O158": 2.315}}, {"atom": "Hf130", "bonds_angstrom": {"O218": 2.011, "O203": 2.042, "O149": 2.046, "O232": 2.099, "O208": 2.104, "O172": 2.15}, "iao_charge": 1.49, "iao_charge_in_the_clean_stack": 1.51}], "distances_across_the_defect_angstrom": {"Hf166–Hf138": 3.79, "Hf224–Hf166": 3.85, "Hf224–Hf138": 4.72}, "new_bonds_angstrom": {"Hf166–O173": 2.27, "O210–Hf224": 2.15}, "broken_bonds_angstrom": {"O114–Hf154": 2.99, "O128–Hf215": 2.99, "Hf130–O210": 3.21, "Hf142–O173": 3.06, "Hf148–O162": 2.95, "Hf163–O177": 4.1}, "largest_move_of_a_host_atom_angstrom": {"within 5 Å": 1.57, "beyond": 0.42}, "included_correction_for_periodic_images_eV": 0.11}], "passivated_in_HSE06": [{"charge": "+3", "net_spin_moment_mu_B": 0, "atoms": [{"atom": "H238", "bonds_angstrom": {"O177": 0.982}}, {"atom": "O128", "bonds_angstrom": {"Hf220": 1.925, "Hf136": 1.939}, "bond_angles_degrees": [137.4], "iao_charge": -0.7, "iao_charge_in_the_clean_stack": -0.74}, {"atom": "Hf215", "bonds_angstrom": {"O233": 1.98, "O221": 1.998, "O151": 2.019, "O161": 2.068, "O158": 2.316}, "iao_charge": 1.62}, {"atom": "Hf163", "bonds_angstrom": {"O201": 2.009, "O199": 2.047, "O191": 2.083, "O214": 2.092, "O195": 2.136, "O114": 2.232}, "iao_charge": 1.59, "iao_charge_in_the_clean_stack": 1.58}, {"atom": "O177", "bonds_angstrom": {"H238": 0.982, "Hf138": 2.151, "Hf166": 2.189}, "bond_angles_degrees": [103.1, 120.6, 135.2], "iao_charge": -0.81, "iao_charge_in_the_clean_stack": -0.79}], "new_bonds_angstrom": {"Hf166–O173": 2.35, "O177–H238": 0.98}, "broken_bonds_angstrom": {"O128–Hf215": 2.95, "Hf163–O177": 4.0}, "largest_move_of_a_host_atom_angstrom": {"within 5 Å": 1.52, "beyond": 0.32}}, {"charge": "+1", "net_spin_moment_mu_B": 0, "atoms": [{"atom": "H238", "bonds_angstrom": {"Hf166": 2.121, "Hf224": 2.166, "Hf138": 2.255}, "bond_angles_degrees": [101.6, 107.0, 150.5], "iao_charge": -0.33}], "new_bonds_angstrom": {"Hf138–H238": 2.26, "Hf166–H238": 2.12, "Hf224–H238": 2.17}, "largest_move_of_a_host_atom_angstrom": {"within 5 Å": 0.19, "beyond": 0.08}, "included_correction_for_periodic_images_eV": 0.04, "near_atoms_angstrom": {"H238": [0.0, 0.0, 0.0], "Hf166": [1.97, -0.11, 0.78], "Hf224": [-0.66, -2.04, -0.33], "Hf138": [-0.45, 2.2, 0.22], "O177": [1.56, 1.87, 0.05], "O132": [1.15, -2.11, 0.57], "O189": [-2.17, 0.96, 1.01], "O150": [-1.36, -1.79, 1.58], "O109": [-1.82, 1.3, -1.65], "O229": [0.91, -0.51, 2.61], "O112": [0.63, -1.92, -2.04], "O200": [-0.32, 1.9, 2.24], "Hf148": [-1.14, -0.14, 2.76], "O164": [-2.63, -1.6, -0.5], "Hf141": [-3.31, -0.59], "O107": [2.31, 0.12, -2.7], "Si101": [1.22, -0.99, -3.29]}}], "hydrogen's_vibrations_in_r²SCAN": {"charge": "+1", "harmonic_modes_of_its_H_with_all_other_atoms_held_per_cm": [740, 1164, 1212], "their_zero_point_energy_eV": {"H": 0.193, "D": 0.137}}, "higher_forms_with_the_passivant": {"charge +3": {"HSE06": [{"eV_higher": 0.55, "net_spin_moment_mu_B": 0, "new_bonds_angstrom": {"O112–H238": 0.97, "Hf166–O173": 2.28, "O193–Hf224": 2.26, "O210–Hf224": 2.2}, "broken_bonds_angstrom": {"O112–Hf224": 3.4, "O114–Hf154": 2.99, "O128–Hf215": 3.01, "O132–Hf135": 2.86, "Hf142–O173": 3.12, "Hf148–O162": 3.26, "Hf163–O177": 3.79}}], "r²SCAN": [{"eV_higher": 0.62, "net_spin_moment_mu_B": 0, "new_bonds_angstrom": {"O112–H238": 0.97, "Hf166–O173": 2.27, "O193–Hf224": 2.31, "O210–Hf224": 2.16}, "broken_bonds_angstrom": {"O112–Hf224": 3.31, "O114–Hf154": 2.91, "O128–Hf215": 3.01, "Hf142–O173": 3.17, "Hf148–O162": 3.24, "Hf163–O177": 3.88}}, {"eV_higher": 0.78, "net_spin_moment_mu_B": 0, "new_bonds_angstrom": {"H111–Hf224": 2.29, "O150–H238": 0.99, "Hf166–O173": 2.28, "O210–Hf224": 2.24}, "broken_bonds_angstrom": {"O128–Hf215": 2.98, "Hf130–O210": 3.23, "Hf142–O173": 3.06, "Hf163–O177": 4.11}}, {"eV_higher": 1.52, "net_spin_moment_mu_B": 0, "new_bonds_angstrom": {"O109–H238": 0.98, "H111–Hf224": 2.45, "Hf166–O173": 2.27, "O210–Hf224": 2.15}, "broken_bonds_angstrom": {"O114–Hf154": 3.0, "O128–Hf215": 3.0, "Hf130–O210": 3.15, "Hf142–O173": 3.08, "Hf148–O162": 2.86, "Hf163–O177": 4.25}}]}, "charge +1": {"r²SCAN": [{"eV_higher": 1.9, "net_spin_moment_mu_B": 0, "new_bonds_angstrom": {"O177–H238": 0.97}}, {"eV_higher": 3.05, "net_spin_moment_mu_B": 0, "new_bonds_angstrom": {"O112–H238": 0.98}, "broken_bonds_angstrom": {"O112–Hf154": 3.05, "O132–Hf135": 2.97}}]}}, "charges_tried_and_not_held_with_the_passivant": {"r²SCAN": {"0": "an electron lay in the stack's own empty states, wholly or in part"}}, "run_times": ["r²SCAN relaxation in our DFT code, 34 runs (236 to 238 atoms): 120 to 1,884 s each on 16 vCPUs (AMD EPYC, AMD EPYC 9755, Intel Xeon, Intel Xeon 6975P-C).", "search of the defect's forms with the learned potential PET-MAD, 7 runs (236 to 238 atoms): 202 to 746 s each on 16 vCPUs (AMD EPYC, Intel Xeon).", "r²SCAN single point with a search for lower states in our DFT code, 7 runs (236 to 238 atoms): 243 to 922 s each on 16 vCPUs (AMD EPYC, Intel Xeon).", "r²SCAN rough single points on the proposed forms in our DFT code, 11 runs (236 to 238 atoms): 52 to 252 s each on 16 vCPUs (AMD EPYC, Intel Xeon, Intel Xeon 6975P-C).", "relaxations with a learned potential, and not DFT, 18 runs (236 to 238 atoms): 5 to 16 s each on one shared H100.", "HSE06 relaxation in our DFT code, 7 runs (236 to 238 atoms): 601 to 2,845 s each on 16 vCPUs (AMD EPYC, Intel Xeon).", "HSE06 single point with a search for lower states in our DFT code, 6 runs (236 to 238 atoms): 1,194 to 2,957 s each on 32 vCPUs (AMD EPYC, AMD EPYC 9755, Intel Xeon).", "HSE06 relaxation in our DFT code, 2 runs (236 atoms): 1,381 to 1,577 s each on 32 vCPUs (AMD EPYC 9755).", "r²SCAN relaxation in our DFT code, 19 runs (237 atoms): 13 to 50 s each on one H100.", "r²SCAN single point with a search for lower states in our DFT code, 2 runs (237 atoms): 16 s each on one H100.", "HSE06 relaxation in our DFT code, 3 runs (237 atoms): 24 to 28 s each on one H100.", "HSE06 single point with a search for lower states in our DFT code, 2 runs (237 atoms): 59 to 61 s each on one H100.", "HISS single point with a search for lower states in our DFT code, 4 runs (236 to 237 atoms): 1,365 to 6,487 s each on 32 vCPUs (AMD EPYC, AMD EPYC 9755, Intel Xeon).", "TASK single point with a search for lower states in our DFT code, 4 runs (236 to 237 atoms): 240 to 1,126 s each on 16 vCPUs (AMD EPYC, Intel Xeon).", "HISS single point with a search for lower states in our DFT code, 2 runs (237 atoms): 78 to 80 s each on one H100.", "TASK single point with a search for lower states in our DFT code, 2 runs (237 atoms): 17 s each on one H100.", "r²SCAN displacements of hydrogen in our DFT code (237 atoms): 378 s on 16 vCPUs (AMD EPYC 9755)."]}